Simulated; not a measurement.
{"formula": "Ba7Bi(BO3)6", "space_group": "R-3", "property": "electronic permittivity and Born charges", "method": {"name": "HSE06 perturbation theory, with the ions held, on the structure from r²SCAN, in its magnetic order", "program": "dft", "known_error": "In our tests of HSE06 on 15 magnetic insulators, beside four in which it gave no value or didn't finish, the electronic permittivity was typically 6% from the measured one, and no crystal's mean error was much over 10%, except in two compounds of Eu, whose values were 20 and 51% too high."}, "notes": ["The indices and the reflectance, at normal incidence, hold well below the gap and above the vibrations, and the polarisability is by Clausius and Mossotti's relation. A single permittivity is a mean over directions, and the single index and the reflectance follow from the mean electronic permittivity. The principal indices are listed lowest first, and the birefringence is their spread.", "Tensors have x along a and y in the plane of a and b, and a Born tensor is that of the atom at its site's listed position, with a row for each direction of the field. An element's sites are numbered in the structure's order.", "The structure's stability wasn't tested in HSE06.", "The values leave out spin–orbit coupling.", "The remaining notes are on the crystal's structure and ground state.", "r²SCAN can choose the wrong magnetic order, or give one to a crystal that really has none."], "caution": "Some of these results are doubtful; see the notes after them.", "structure": {"cell": {"a": 13.221, "c": 9.695}, "sites": [["Ba", "3a", 0, 0, 0], ["Ba", "18f", 0.0353, 0.4639, 0.305], ["Bi", "3b", 0, 0, 0.5], ["B", "18f", 0.0571, 0.1972, 0.2479], ["O", "18f", -0.0055, 0.745, 0.8083], ["O", "18f", 0.034, 0.1658, 0.3887], ["O", "18f", 0.0413, 0.8684, 0.1766]], "relaxed_in": "r²SCAN", "starting_structure": "a guess, made by putting other elements into another crystal's structure, and relaxing or resizing it with learned potentials"}, "values": {"electronic_permittivity": 3.48, "refractive_index": 1.86, "principal_refractive_indices": [1.854, 1.854, 1.886], "birefringence": 0.032, "reflectance_below_the_gap": 0.091, "electronic_polarisability_Å3_per_formula_unit": 52.8, "electronic_permittivity_tensor": [[3.44, 0, 0], [0, 3.44, 0], [0, 0, 3.56]], "born_charges_e": [{"site": "Ba1", "mean": 2.68, "tensor": [[2.35, -0.02, 0], [0.02, 2.35, 0], [0, 0, 3.34]]}, {"site": "Ba2", "mean": 2.74, "tensor": [[2.78, 0.47, 0.05], [0.36, 2.84, -0.03], [0.25, -0.37, 2.6]]}, {"site": "Bi", "mean": 3.85, "tensor": [[3.89, -0.17, 0], [0.17, 3.89, 0], [0, 0, 3.77]]}, {"site": "B", "mean": 2.04, "tensor": [[2.21, -0.76, 0], [-0.42, 1.02, -1.52], [-0.63, -0.47, 2.9]]}, {"site": "O1", "mean": -2.11, "tensor": [[-2.27, 0.44, -0.51], [0.68, -1.95, 0.85], [-0.48, 0.39, -2.1]]}, {"site": "O2", "mean": -1.81, "tensor": [[-1.38, 0.1, 0.05], [-0.19, -1.6, 0.73], [0.23, 0.47, -2.46]]}, {"site": "O3", "mean": -1.95, "tensor": [[-1.75, 0, 0.12], [-0.25, -1.97, -0.27], [-0.25, -0.34, -2.12]]}]}, "ground_state": {"method": "r²SCAN", "program": "dft", "energy_above_hull_meV_per_atom": 0, "magnetic_order": "ferromagnetic", "kind_of_order_is_decided_in_this_method": false}, "notes_on_the_results": {"notes": ["Where the gap without exact exchange is narrow or closed, as it is here, HSE06's electronic permittivity can be far off. In our test on PbS, as HSE06 relaxed it, it was 24% too low.", "The remaining notes are on the crystal's structure and ground state.", "The magnetic order is undecided, since a rougher run with opposed spins, which are slight within the atomic spheres, ended near or below parallel spins and wasn't followed up.", "In r²SCAN, a gap as narrow as this crystal's is often half the real one, or less.", "By the formula's charges, its Bi has a partly filled s shell, so in the real crystal those ions may split into two valences, and have no moments. In our tests the lowest forms of BaBiO₃, SrBiO₃ and BiO₂ had two Bi sites and no moments."]}, "run_times": {"this_property": ["HSE06 single point (32 atoms, 3×3×3 k-mesh, spin-polarised): 52 s on 16 vCPUs (AMD EPYC).", "HSE06 DFPT permittivity and Born charges with their ground state (32 atoms, 3×3×3 k-mesh, further k-points of its own for the field's response, spin-polarised): 14 min on 32 vCPUs (Intel Xeon).", "Together these used 7.8 vCPU-hours."]}}